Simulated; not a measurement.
{"formula": "Pb5Zr3Ti2O15", "space_group": "R3m", "property": "refractive index and optical absorption", "method": {"name": "r²SCAN by independent particles, moved to HSE06's gap, without excitons, local fields, phonons or spin–orbit coupling", "program": "dft", "known_error": "In our tests on 54 crystals with direct gaps over 1.2 eV, it missed the refractive index measured below the gap by 3% on average, while Abbe numbers were about a quarter too high, and absorption near the edge was often only half the measured."}, "notes": ["If p, d or f levels of Pb form a band edge, spin–orbit coupling mixes them, which can brighten a weak or forbidden transition, though not one that parity forbids.", "The onsets share the error of HSE06's gap. In our tests on 25 oxides of early transition metals to which it gave 2 to 4 eV, HSE06 missed the measured gap, mostly an edge of absorption, by 0.4 eV on average, and was usually too wide.", "Coordinates of k are in the reciprocal axes of the conventional cell.", "The remaining notes are on the crystal's structure and ground state.", "In a wide-gap oxide of Ti, V, Nb, Ta, Mo or W, the gap in r²SCAN is typically 0 to 15% below the measured edge of absorption, by our tests.", "With spin–orbit coupling a gap in r²SCAN is usually too narrow, so it needn't be nearer the real one than the gap without."], "caution": "Some of these results are doubtful; see the notes after them.", "structure": {"cell": {"a": 5.77, "c": 35.955}, "sites": [["Pb", "3a", 0, 0, 0], ["Pb", "3a", 0, 0, 0.1932], ["Pb", "3a", 0, 0, 0.3977], ["Pb", "3a", 0, 0, 0.5971], ["Pb", "3a", 0, 0, 0.7919], ["Zr", "3a", 0, 0, 0.2868], ["Zr", "3a", 0, 0, 0.6895], ["Zr", "3a", 0, 0, 0.8849], ["Ti", "3a", 0, 0, 0.0899], ["Ti", "3a", 0, 0, 0.487], ["O", "9b", 0.1657, 0.8343, 0.511], ["O", "9b", 0.1689, 0.8311, 0.1141], ["O", "9b", 0.1742, 0.8258, 0.9124], ["O", "9b", 0.1749, 0.8251, 0.315], ["O", "9b", 0.177, 0.823, 0.7174]], "relaxed_in": "r²SCAN", "starting_structure": "a calculated one from the Materials Project"}, "values": {"refractive_index_at_long_wavelengths": 2.35, "electronic_permittivity": 5.54, "refractive_index_at_589_nm": 2.44, "refractive_index_at_589_nm_by_polarisation": {"across c": 2.47, "along c": 2.39}, "birefringence_at_long_wavelengths": 0.06, "birefringence_at_589_nm": 0.073, "abbe_number": 21, "onset_of_direct_absorption_at_1_per_μm_eV": 3.91, "onset_above_band_gap_eV": 0.02, "onset_of_direct_absorption_at_10_per_μm_eV": 4.42, "direct_absorption_at_589_nm_per_μm": 0, "efficiency_of_an_ideal_solar_cell_0.5_μm_thick_by_direct_absorption_percent": 0.1}, "measured": ["Measured on PbZr0.6Ti0.4O3 (alloy, R3m): refractive index 2.45 (film, at 800 nm, ellipsometry)."], "ground_state": {"method": "r²SCAN", "program": "dft", "energy_above_hull_meV_per_atom": 38, "magnetic_order": "none"}, "notes_on_the_results": {"notes": ["Every transition is moved up by 0.81 eV, which makes the least direct gap 3.88 eV, as in HSE06. That is also its band gap.", "The transition across r²SCAN's least direct gap, at the zone-boundary point k = (0.5, 0, 0.5), is weak: its Kane energy 2|p|²/m is 0.53 eV, as a mean over polarisations (0.47 across c and 0.65 along c). The first transition at that point whose mean Kane energy is 1 eV or more lies 0.45 eV higher.", "The polarisations' onsets lie close together: their spread, from where one reaches 1 per μm to where all do, is 0.01 eV.", "Up to 11 eV, the mean ε₂, smoothed by 0.1 eV, has a peak of 9.8 at 7.0 eV.", "Spin–orbit coupling, which is left out, narrows the least direct gap by 0.21 eV, and may move the onsets by as much.", "The remaining notes are on the crystal's structure and ground state.", "Another structure of this formula, one from the Materials Project in space group Cm, lies 7 meV per atom below the crystal."]}, "run_times": {"this_property": ["HSE06 single point with band energies (25 atoms, 25 k-points, bands at 5 k-points): 67 s on 16 vCPUs (AMD EPYC).", "r²SCAN single point with independent-particle optics, 2 runs (25 atoms, 50 k-points): 40 s (1 k-point for the optics, 65 empty bands) and 20 min (100 empty bands, k·p interpolation between the k-points) on 4 vCPUs (AMD EPYC).", "Together these used 1.7 vCPU-hours."]}}